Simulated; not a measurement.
{"formula": "SrTiSiO5", "space_group": "C2/c", "property": "point defect", "of": {"defect": "Al on Ti's site"}, "method": {"name": "HSE06 supercell at one k-point, with the atoms held where r²SCAN left them after a search in PBEsol, and corrected for its size", "program": "VASP 6.6.1, with our DFT code for the band gap and the permittivities, and pydefect 0.10.1 for the correction"}, "notes": ["This Al has no valence electron left to give once the defect's charge is −1, so at +1 the further holes are on the host's atoms. Only the nearest neighbours are listed, so longer bonds may be left out.", "In such a compound of Ti, HSE06's gap may be too wide as well as too narrow, and the levels' depths err with it.", "The remaining notes are on the crystal's structure and ground state.", "In a wide-gap oxide of Ti, V, Nb, Ta, Mo or W, the gap in r²SCAN is typically 0 to 15% below the measured edge of absorption, by our tests."], "caution": "Some of these results are doubtful; see the notes after them.", "values": {"host_band_gap_eV": 4.52, "stable_charges": [1, -1], "further_charges_may_be_stable": true, "transition_levels": [{"charges": "+1/-1", "above_valence_band_eV": 1.2, "below_conduction_band_eV": 3.32}]}, "structure": {"cell": {"a": 6.701, "b": 8.917, "c": 7.115, "beta": 113.64}, "sites": [["Sr", "4e", 0, 0.3314, 0.25], ["Ti", "4a", 0, 0, 0], ["Si", "4e", 0, 0.6858, 0.25], ["O", "4e", 0, 0.0611, 0.25], ["O", "8f", 0.0929, 0.2091, 0.6133], ["O", "8f", 0.1892, 0.4262, 0.9047]], "relaxed_in": "r²SCAN", "starting_structure": "a calculated one from the Alexandria database"}, "ground_state": {"method": "r²SCAN", "program": "our DFT code", "energy_above_hull_meV_per_atom": 4, "magnetic_order": "none"}, "notes_on_the_results": {"notes": ["Charges from +1 to −1 were calculated, in a supercell of 80 atoms whose images lie 10.0 Å apart. There, at one mean-value k-point, away from Γ, VASP relaxed nine defect structures with PBEsol, and then, with r²SCAN, the best at each charge that the defect held. A relaxation stops, often at its first step in the second functional, once it is predicted to gain under 4 meV more in the first or 8 meV in the second, and that gain is counted. One that runs out of steps may have up to 50 meV left. The size correction (after Kumagai and Oba) uses a static permittivity of 15 to over 200 by axis.", "VASP then ran HSE06 on three of the defect's structures and on the perfect cell, with the atoms held. Those are the states that were stable in r²SCAN or might become so, and the hybrid hasn't tested any other charge. The valence-band top is the perfect cell's highest level, moved by r²SCAN's step from its k-point to the true top, and the gap of 4.5 eV is HSE06's by our DFT code.", "As the Fermi level rises through the gap, the defect's charge goes from +1 to −1. (+1/−1) lies 1.20 eV above the valence-band top and 3.32 eV below the conduction-band bottom. It takes more than one electron at once, but there the charge 0 lies 0.08 eV higher, so near that a negative U isn't shown.", "Counting from the valence-band top, the study from r²SCAN's energies, in the same gap, has (+1/0) at 0.97 eV; (0/−1) at 1.14 eV.", "At a charge of −1, it has 6 O at 1.83 to 1.99 Å, where Ti had 6 O at 1.86 to 2.03 Å. At a charge of +1, it has 6 O at 1.75 to 2.14 Å, where Ti had 6 O at 1.86 to 2.03 Å, and lies 0.3 Å off the site, and two O have formed a bond of 1.53 Å.", "At a charge of +1, HSE06 leaves a force of 1.1 eV/Å, net of any in the perfect cell, on an atom, so that state might gain up to some tenths of an eV by relaxing."], "on_the_method": {"known_error": "Only two deep acceptors' levels were checked, which were 0.06 and 0.13 eV deeper than measured."}}, "run_times": {"this_property": ["Our DFT code, r²SCAN single point (16 atoms, 48 k-points): 9 s on 4 vCPUs (AMD EPYC).", "Our DFT code, HSE06 single point with band energies (16 atoms, 30 k-points, bands at 5 k-points): 71 s on 16 vCPUs (AMD EPYC).", "Our DFT code, r²SCAN single point with band energies (16 atoms, 120 k-points, bands at 4 k-points): 14 s on 4 vCPUs (AMD EPYC).", "Our DFT code, r²SCAN DFPT Γ-point phonons, permittivity and Born charges with their ground state (16 atoms, 48 k-points, further k-points of its own for the field's response): 31 s on 16 vCPUs (AMD EPYC).", "Our DFT code, r²SCAN DFPT Γ-point phonons with their ground state (16 atoms, 192 k-points): 63 s on 16 vCPUs (AMD EPYC).", "pydefect, finite-size charge corrections, 10 runs: 2 to 3 s each on 4 vCPUs (Intel Xeon), summing to 26 s.", "Its runs, timed or not, include those on the perfect crystal, and the semilocal search for the defect's structures."]}}